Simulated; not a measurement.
{"formula": "PdGa3", "space_group": "Pnma", "property": "orbital make-up of the electronic states", "method": {"name": "r²SCAN, with Löwdin's projections of the states", "program": "our DFT code", "known_error": "In our tests on 61 crystals, our DFT code and VASP agreed within 0.05 eV on a centre and 1 point on a share nine times in ten, but another choice of orbitals often changes a share by 10 to 60% of itself, and typically moves a centre by 0.1 eV, or by 0.3 for an early metal's d and 0.7 for a metal's p."}, "notes": ["Our DFT code projects the states on free atoms' orbitals, made orthogonal by Löwdin's method, and our own script averages over energy, so counts and shares are approximate.", "A shell's centre is the mean energy of the middle 80% of its filled states, over all its element's atoms, and its marks are the means around their 10% and 90% points. Its count includes its share of the bonds, so a formally empty shell has one too.", "Energies are from the Fermi level, and states are counted down to −12 eV, or −17 for Ga 4s and Ga 4p. A shell may have gaps between its marks, so its centre is a mean and needn't be a level. Weight in a distant band can pull a mark far out, and the centre too.", "Densities of states are of both spins, and are converged to about 5%, except beside narrow peaks and in dips. Those at the Fermi level are averaged over about 0.1 eV, so beside a steep edge they take in its tail.", "The rest of the states lies in shells that aren't named, such as most elements' outer s, or in no orbital, as between the atoms. Most metals' empty p shells aren't projected on, so their neighbours' counts and shares take in part of that weight."], "structure": {"cell": {"a": 6.513, "b": 7.962, "c": 5.108}, "sites": [["Pd", "4c", 0.1456, 0.25, 0.0663], ["Ga", "4c", 0.5457, 0.25, 0.9319], ["Ga", "8d", 0.1642, 0.5323, 0.8343]], "relaxed_in": "r²SCAN", "starting_structure": "a guess, made by putting other elements into a known structure and scaling its cell"}, "values": {"filled_shells": {"Pd 4d": {"electrons_per_atom": 9.2, "centre_eV": -4.41, "lower_mark_eV": -6.1, "upper_mark_eV": -2.6}, "Ga 4s": {"electrons_per_atom": 1.1, "centre_eV": -6.66, "lower_mark_eV": -10.2, "upper_mark_eV": -1.7}, "Ga 4p": {"electrons_per_atom": 2.0, "centre_eV": -4.23, "lower_mark_eV": -9.0, "upper_mark_eV": -0.9}}, "states_at_the_fermi_level_per_eV_per_atom": 0.29, "mean_states_per_eV_per_atom_in_ranges_from_the_fermi_level": {"−1.5 to 0 eV": 0.33, "−0.3 to 0 eV": 0.26, "0 to 0.3 eV": 0.32, "0 to 1.5 eV": 0.35}, "shares_at_the_fermi_level_percent": {"Ga 4p": 50, "Ga 4s": 28, "Pd 4d": 17, "the rest": 5}, "states_at_the_fermi_level_per_eV_per_atom_of_its_element": {"Pd 4d": 0.2, "Ga 4s": 0.11, "Ga 4p": 0.19}}, "ground_state": {"method": "r²SCAN", "program": "our DFT code", "energy_above_hull_meV_per_atom": 58, "magnetic_order": "none"}, "notes_on_the_results": {"notes": ["Within 1.5 eV of the Fermi level the density of states, per eV and atom and averaged over about 0.1 eV, is highest (0.49) at −1.30 eV. Within 1.5 eV of the Fermi level it is lowest (0.22) at −0.35 eV.", "The remaining notes are on the crystal's structure and ground state.", "Another structure of this formula, one from Alexandria in space group Cmcm, lies 25 meV per atom below the crystal."]}, "run_times": {"this_property": ["Our DFT code, r²SCAN single point with density of states (16 atoms, 210 k-points, 1,170-point k-mesh for the density of states): 59 s on 16 vCPUs (Intel Xeon)."]}}